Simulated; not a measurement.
{"material": "amorphous Zr₆₀Hf₂₅Al₁₅ oxide", "family": "amorphous high-κ oxides", "design": {"base": "Zr", "second": "Al", "second_percent": 15, "third": "Hf", "third_percent": 25, "fourth": null, "fourth_percent": 0, "nitrogen": 0}, "nominal_atomic_percent": {"Al": 5.13, "Hf": 8.55, "O": 65.81, "Zr": 20.51}, "method": "One cell of this glass, which learned potentials quenched from the melt and DFT then relaxed. One cell's values scatter about the glass's. Springs kept the hot anions from pairing. So fast a quench leaves more disorder than a real glass has, and the composition may really crystallise or unmix. VASP then calculated the cells in r²SCAN+rVV10 at one k-point, without spin. A cell counts as relaxed if no force is over 0.15 eV/Å. A learned potential proposes how the ions follow a strain or a field, and directions in which it slides are pinned. That can leave one cell's modulus a fifth too high. The moduli are Voigt's averages, an upper bound. Neighbours are counted within 1.32 times the cation's usual distance to its three nearest anions, and their means are over the cations. The mean bond length averages each kind of bond's median. The formation energy is from the elements' crystals and molecules, whose runs had their own cutoff and k-meshes, with no correction. The electrons' responses are plain r²SCAN's. The spectrum is of independent electrons on a finer mesh, with the empty bands raised by HSE06's shift. Tauc's line is fitted where α is 30,000 to 200,000 per cm, and no gap is given where it ends well below the cells' lowest transitions. The index is at 633 nm, from ε∞ in a finite field, with that spectrum's dispersion.", "check_against_measurements": {"summary": "Against measurements on dense films and bulk glasses of oxides and oxynitrides, this method's mean error, and its root-mean-square error in a change, were: density 1% low and 5% (45 cases); Young's modulus 18% low and 21% (29 cases); index 1% high and 3% (34 cases); dielectric constant κ 3% low and 37% (76 cases); Tauc gap 13% low and 23% (31 cases, and 1 with no value). Over amorphous materials of all sorts, they were 1% high and 2% for 50 bond lengths, and 1% high and 13% for 53 coordination numbers. No formation energy or thermal conductivity was compared.", "properties": {"density": {"bar": "met", "least_change_taken_as_resolved": "12%"}, "Young's modulus": {"bar": "missed, with an error in a change of 21% (23% among films), against a bar of 11% and 64% for predicting no change", "least_change_taken_as_resolved": "26%"}, "refractive index": {"bar": "missed, with an error in a change of 4.1% among films, against a bar of 3.5% and 19% for predicting no change", "least_change_taken_as_resolved": "7%"}, "dielectric constant κ": {"bar": "missed, with an error in a change of 37% (45% among films), against a bar of 15% and 90% for predicting no change", "least_change_taken_as_resolved": "57%"}, "Tauc gap": {"bar": "missed, with an error in a change of 23%, against a bar of 9% and 39% for predicting no change", "least_change_taken_as_resolved": "26%"}, "mean bond length": {"bar": "missed, with an error in a change of 2.7% among films, against a bar of 2% and 22% for predicting no change", "least_change_taken_as_resolved": "4%"}, "mean coordination number": {"bar": "missed, with an error in a change of 13% (15% among films), against a bar of 10% and 69% for predicting no change", "least_change_taken_as_resolved": "17%"}}}, "known_limit": "In the comparison with measurements, five of nine films with much La or Zr had a calculated κ of 1.6 to 1.8 times the measured one, though two of LaLuO₃ had a third too little. So a rise in κ that comes from adding either may not be real.", "atoms_in_the_cell": {"Al": 4, "Hf": 9, "O": 66, "Zr": 21}, "density_g_per_cm3": 6.403, "youngs_modulus_gpa": 142.706, "mean_coordination": 6.235, "mean_bond_length_angstrom": 2.098, "formation_energy_ev_per_atom": -3.636, "static_dielectric_constant": 20.161, "refractive_index": 2.123, "tauc_gap_ev": 5.26, "bulk_modulus_gpa": 122.811, "shear_modulus_gpa": 54.621, "electronic_dielectric_constant": 4.367, "hse06_gap_between_levels_at_gamma_ev": 5.386, "failures": [], "structure_from_the_learned_potential": {"cubic_cell_side_angstrom": 10.683, "positions_angstrom": {"Al": [[8.272, 6.064, 0.593], [3.858, 3.899, 9.459], [7.235, 5.104, 9.012], [3.454, 2.025, 0.713]], "Hf": [[6.143, 2.856, 4.475], [7.428, 8.283, 8.484], [9.042, 2.708, 6.783], [4.362, 8.799, 5.145], [5.604, 10.558, 0.709], [4.023, 2.529, 6.832], [10.094, 10.105, 8.709], [9.246, 7.794, 5.724], [4.272, 9.932, 8.499]], "O": [[7.802, 3.74, 5.381], [5.161, 2.786, 8.667], [0.207, 6.543, 5.894], [7.143, 1.534, 6.882], [9.728, 0.311, 1.681], [4.562, 3.409, 0.423], [5.393, 6.164, 1.693], [0.983, 10.133, 7.309], [7.917, 8.776, 4.444], [5.179, 7.813, 3.654], [9.589, 2.471, 3.164], [3.06, 4.107, 7.768], [3.353, 10.218, 4.086], [1.981, 6.519, 7.758], [7.795, 7.013, 6.944], [10.378, 2.841, 0.501], [0.13, 8.88, 10.368], [1.137, 0.805, 3.96], [4.554, 1.107, 1.958], [10.025, 6.191, 0.438], [0.196, 4.676, 8.614], [1.776, 6.421, 10.664], [7.192, 3.185, 2.729], [4.549, 3.607, 3.324], [8.385, 6.271, 4.645], [7.316, 10.145, 1.738], [0.168, 9.141, 5.091], [4.093, 5.699, 9.791], [0.168, 5.078, 2.987], [7.16, 1.022, 4.011], [8.113, 6.608, 9.462], [0.458, 2.469, 7.327], [6.111, 5.412, 4.041], [8.059, 5.458, 2.267], [10.387, 8.019, 7.937], [9.143, 1.356, 8.659], [5.91, 5.527, 7.983], [7.179, 4.679, 0.009], [10.228, 3.984, 5.592], [3.517, 0.721, 7.493], [2.375, 2.366, 5.525], [9.503, 1.011, 5.764], [5.769, 9.718, 6.282], [3.667, 0.396, 10.356], [8.454, 9.419, 9.821], [2.355, 2.544, 2.078], [4.946, 8.747, 0.77], [6.059, 10.639, 9.255], [2.879, 5.993, 2.327], [3.42, 8.608, 7.012], [0.812, 0.581, 9.74], [1.68, 0.089, 1.77], [5.318, 3.899, 6.016], [7.969, 3.725, 8.243], [2.445, 2.849, 10.036], [4.775, 1.55, 5.092], [3.076, 8.554, 9.56], [8.532, 9.491, 7.132], [2.591, 5.074, 5.17], [10.508, 8.231, 2.461], [2.453, 7.931, 4.647], [5.47, 8.111, 8.58], [4.808, 6.671, 5.936], [7.79, 7.663, 1.303], [6.991, 1.69, 0.377], [2.277, 8.349, 1.655]], "Zr": [[0.536, 2.646, 9.438], [3.786, 7.077, 0.701], [0.454, 1.829, 2.051], [3.991, 5.682, 3.976], [0.831, 0.951, 5.967], [7.048, 7.16, 3.171], [8.015, 1.358, 2.176], [4.112, 6.664, 7.947], [3.268, 1.564, 3.702], [1.467, 9.374, 3.403], [5.921, 4.269, 1.585], [1.964, 9.787, 0.075], [6.977, 1.85, 8.99], [6.656, 5.502, 6.032], [0.321, 6.541, 9.312], [7.48, 10.573, 5.667], [0.87, 6.515, 1.843], [9.157, 9.13, 1.097], [1.225, 4.712, 6.539], [9.166, 4.421, 3.727], [1.425, 8.157, 6.532]]}}, "structure_relaxed_by_dft": {"cubic_cell_side_angstrom": 10.671, "positions_angstrom": {"Al": [[8.253, 6.057, 0.596], [3.853, 3.889, 9.447], [7.22, 5.108, 8.999], [3.448, 2.018, 0.707]], "Hf": [[6.138, 2.848, 4.462], [7.398, 8.306, 8.477], [9.025, 2.71, 6.764], [4.364, 8.785, 5.146], [5.611, 10.559, 0.703], [4.028, 2.518, 6.821], [10.084, 10.092, 8.696], [9.238, 7.775, 5.736], [4.265, 9.912, 8.492]], "O": [[7.789, 3.733, 5.368], [5.153, 2.775, 8.648], [0.205, 6.532, 5.887], [7.126, 1.539, 6.865], [9.729, 0.306, 1.664], [4.562, 3.394, 0.415], [5.423, 6.179, 1.656], [0.988, 10.119, 7.316], [7.92, 8.777, 4.449], [5.174, 7.819, 3.64], [9.573, 2.465, 3.169], [3.05, 4.092, 7.764], [3.343, 10.212, 4.113], [1.973, 6.511, 7.754], [7.767, 7.02, 6.947], [10.349, 2.842, 0.503], [0.147, 8.85, 10.337], [1.128, 0.815, 3.951], [4.552, 1.101, 1.96], [10.005, 6.21, 0.442], [0.187, 4.678, 8.618], [1.783, 6.399, 10.662], [7.17, 3.173, 2.713], [4.531, 3.595, 3.322], [8.373, 6.263, 4.651], [7.309, 10.133, 1.747], [0.174, 9.138, 5.09], [4.087, 5.685, 9.779], [0.188, 5.046, 2.976], [7.169, 1.025, 4.008], [8.061, 6.626, 9.465], [0.452, 2.467, 7.317], [6.098, 5.403, 4.024], [8.048, 5.446, 2.267], [10.361, 8.009, 7.911], [9.124, 1.368, 8.648], [5.891, 5.511, 7.968], [7.182, 4.659, 0.004], [10.215, 3.977, 5.584], [3.512, 0.705, 7.464], [2.375, 2.366, 5.523], [9.495, 1.006, 5.763], [5.776, 9.691, 6.294], [3.67, 0.4, 10.337], [8.451, 9.415, 9.818], [2.35, 2.552, 2.065], [4.935, 8.753, 0.74], [6.067, 10.608, 9.233], [2.897, 5.994, 2.329], [3.414, 8.605, 7.005], [0.799, 0.581, 9.74], [1.717, 0.104, 1.775], [5.296, 3.903, 5.992], [7.957, 3.737, 8.214], [2.439, 2.838, 10.027], [4.779, 1.537, 5.089], [3.052, 8.53, 9.539], [8.531, 9.493, 7.14], [2.576, 5.063, 5.181], [10.509, 8.222, 2.466], [2.459, 7.91, 4.64], [5.444, 8.094, 8.57], [4.797, 6.675, 5.924], [7.786, 7.658, 1.313], [6.982, 1.674, 0.363], [2.275, 8.338, 1.657]], "Zr": [[0.526, 2.655, 9.428], [3.793, 7.076, 0.698], [0.452, 1.832, 2.054], [3.973, 5.668, 3.993], [0.842, 0.945, 5.962], [7.037, 7.16, 3.17], [8.013, 1.357, 2.17], [4.096, 6.651, 7.943], [3.265, 1.572, 3.693], [1.477, 9.363, 3.4], [5.906, 4.27, 1.585], [1.967, 9.781, 0.075], [6.983, 1.846, 8.972], [6.642, 5.495, 6.023], [0.327, 6.554, 9.314], [7.486, 10.557, 5.654], [0.882, 6.5, 1.845], [9.158, 9.108, 1.093], [1.219, 4.696, 6.552], [9.17, 4.422, 3.731], [1.423, 8.15, 6.526]]}}, "run_times": ["melt and quench on the learned potential PET-MAD-S 1.6 (with VASP's single points, to correct its pressure), 6 runs (97 to 100 atoms): 5,636 to 7,141 s each on 4 vCPUs (AMD EPYC, Intel Xeon).", "r²SCAN+rVV10 relaxation in VASP, 6 runs (97 to 100 atoms): 301 to 1,081 s each on 16 vCPUs (AMD EPYC).", "r²SCAN response to a field in VASP, 4 runs (99 to 100 atoms): 889 to 1,999 s each on 16 vCPUs (AMD EPYC, Intel Xeon).", "r²SCAN+rVV10 force constants in VASP, 4 runs (99 to 100 atoms): 461 to 961 s each on 16 vCPUs (AMD EPYC, Intel Xeon).", "r²SCAN+rVV10 elastic constants in VASP, 6 runs (97 to 100 atoms): 634 to 1,203 s each on 16 vCPUs (AMD EPYC, Intel Xeon).", "HSE06 levels in VASP, 4 runs (99 to 100 atoms): 193 to 372 s each on 16 vCPUs (AMD EPYC, Intel Xeon).", "r²SCAN optical spectrum in VASP, 4 runs (99 to 100 atoms): 485 to 941 s each on 16 vCPUs (AMD EPYC, Intel Xeon)."]}